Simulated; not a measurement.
{"material": "amorphous Hf₀.₉Nb₀.₁O₂.₀₅ on GaN", "family": "amorphous insulators on GaN and silicon carbide", "design": {"channel": "GaN", "host": "Hf", "guest": "Nb", "share": 0.1, "nitrogen": 0}, "what": "one cell of amorphous Hf₀.₉Nb₀.₁O₂.₀₅", "formula": "Hf32Nb4O74", "method": "Quenched from the melt with the learned potential PET-MAD, which also gave the vibrations, and relaxed with its cell in r²SCAN (our DFT code). The gap with vibrations is from one snapshot, so its difference from the gap at rest is noisy. A gap is at Γ. It passes over one filled level for every 20 anions, and up to as many empty ones that are spread over fewer than ten atoms. The optical permittivity is from r²SCAN in VASP.", "check_against_measurements": {"summary": "Barriers for holes were compared with 18 photoemission values from three groups, mostly of simple oxides on GaN. A change of insulator within one group's values was 0.63 eV off, against 1.03 eV for predicting no change, but among the metal oxides alone it was hardly better than predicting no change. Barriers for electrons failed the same check (1.6 eV off, no better than no change), and oxynitrides, the interface's own dipole and the other properties are unchecked.", "properties": {"barrier for holes": {"bar": "missed, with an error in a change of 0.63 eV, where 0.5 was allowed and predicting no change gives 1.03", "least_change_taken_as_resolved": "0.65 eV"}}, "failed": {"barrier for electrons": "an error in a change of 1.63 eV, against a bar of 0.50 and 1.60 for predicting no change"}}, "known_limit": "Against 12 measured cases on GaN and SiC, ten of this method's conduction edges were within about 0.8 eV, as often high as low. MgO's was about 3 eV too low, and that of an oxide of Al and Ti 1.5 eV too high. So a change in the barrier for electrons between insulators was no better than predicting none.", "caveats": ["By our own rule, a cell is partly crystallised if its cations' strongest Bragg peak is over half a perfect crystal's. Glassy ones have 0.15 to 0.4 of it, and some lie between.", "The hybrid's gaps of these glasses can miss those of real films by about 2 eV either way. Silica's is 9.9 eV against a measured 8.9 (Afanas'ev and Stesmans, 2000), and MgO's barriers on GaN are 2.3 eV for holes and 0.1 for electrons, against a measured 1.2 and 2.8 (Supardan and colleagues, 2019)."], "quench_ps": 13.8, "partly_crystallised": false, "density_g_cm3": 8.098, "optical_permittivity_zz": 3.995, "gap_ev": {"r2scan": 4.395, "hse06": 5.502, "dielectric_dependent_pbe0": 6.279, "dielectric_dependent_pbe0_with_vibrations": 6.037}, "cations": {"Hf": {"anions_around": 6.25, "median_bond_angstrom": 2.105}, "Nb": {"anions_around": 5.0, "median_bond_angstrom": 1.933}}, "largest_force_left_ev_angstrom": 0.026, "structure_from_learned_potential": {"lattice_angstrom": [[11.427, 0.0, 0.0], [0.0, 11.427, 0.0], [0.0, 0.0, 11.427]], "sites_fractional": [["Hf", 0.3109, 0.9908, 0.4323], ["O", 0.5631, 0.7667, 0.1637], ["O", 0.289, 0.7217, 0.6538], ["Nb", 0.6077, 0.881, 0.7425], ["O", 0.4857, 0.2068, 0.1868], ["Nb", 0.5925, 0.3662, 0.8565], ["O", 0.645, 0.2975, 0.0166], ["O", 0.5237, 0.447, 0.3129], ["O", 0.3847, 0.6479, 0.921], ["O", 0.8078, 0.733, 0.5127], ["O", 0.771, 0.0961, 0.4806], ["O", 0.5227, 0.0194, 0.7862], ["O", 0.4345, 0.3293, 0.906], ["Hf", 0.8223, 0.3523, 0.0471], ["O", 0.3231, 0.9158, 0.0955], ["Hf", 0.7161, 0.448, 0.3559], ["O", 0.8682, 0.4501, 0.6555], ["Nb", 0.2117, 0.6068, 0.5578], ["O", 0.023, 0.4668, 0.8134], ["O", 0.4381, 0.1131, 0.4358], ["Hf", 0.2852, 0.1898, 0.8417], ["O", 0.6843, 0.4483, 0.5248], ["O", 0.392, 0.1188, 0.9672], ["O", 0.3753, 0.2218, 0.685], ["O", 0.6185, 0.5794, 0.0566], ["Hf", 0.5017, 0.2671, 0.3593], ["O", 0.9007, 0.8758, 0.3604], ["Hf", 0.6525, 0.1351, 0.1015], ["O", 0.9409, 0.4939, 0.0123], ["Hf", 0.5025, 0.1055, 0.6117], ["O", 0.097, 0.4064, 0.353], ["O", 0.7725, 0.8753, 0.71], ["O", 0.6831, 0.0561, 0.2598], ["Hf", 0.8759, 0.5494, 0.8495], ["Hf", 0.7518, 0.2987, 0.5823], ["O", 0.9835, 0.1176, 0.3231], ["Hf", 0.0394, 0.0802, 0.6555], ["Hf", 0.0834, 0.3722, 0.959], ["O", 0.5499, 0.5054, 0.7822], ["O", 0.3507, 0.6845, 0.2006], ["O", 0.4067, 0.9002, 0.3117], ["O", 0.1611, 0.9884, 0.5423], ["Hf", 0.9254, 0.842, 0.8036], ["O", 0.6781, 0.8485, 0.3777], ["O", 0.3375, 0.8738, 0.8458], ["Hf", 0.5198, 0.5898, 0.1983], ["Hf", 0.9064, 0.6033, 0.5616], ["O", 0.2638, 0.2847, 0.2178], ["O", 0.6705, 0.6139, 0.2973], ["O", 0.3289, 0.4996, 0.6574], ["Hf", 0.8109, 0.1697, 0.3302], ["Hf", 0.9907, 0.4867, 0.2376], ["O", 0.7451, 0.059, 0.9741], ["Hf", 0.9153, 0.0844, 0.9655], ["O", 0.2076, 0.8445, 0.3765], ["O", 0.8226, 0.1942, 0.1379], ["Hf", 0.271, 0.6005, 0.0468], ["O", 0.3848, 0.4689, 0.129], ["O", 0.0848, 0.8967, 0.2136], ["O", 0.2188, 0.2528, 0.0014], ["O", 0.9169, 0.6741, 0.7255], ["Hf", 0.2462, 0.8969, 0.7055], ["Hf", 0.3781, 0.2906, 0.0776], ["O", 0.8776, 0.5513, 0.3896], ["O", 0.1531, 0.2988, 0.795], ["O", 0.5874, 0.2369, 0.5235], ["O", 0.6415, 0.2664, 0.7412], ["O", 0.8004, 0.7965, 0.1497], ["Hf", 0.2741, 0.3356, 0.5921], ["Hf", 0.6843, 0.738, 0.03], ["O", 0.6144, 0.9659, 0.589], ["O", 0.6673, 0.2805, 0.3009], ["O", 0.9308, 0.2609, 0.9292], ["O", 0.826, 0.7065, 0.9228], ["O", 0.0244, 0.3313, 0.1372], ["Hf", 0.4396, 0.9532, 0.9615], ["O", 0.1278, 0.4571, 0.5845], ["Hf", 0.5715, 0.9135, 0.2575], ["Hf", 0.8113, 0.7218, 0.3245], ["O", 0.1998, 0.0725, 0.323], ["Hf", 0.9886, 0.7989, 0.1145], ["O", 0.0814, 0.8515, 0.7368], ["Hf", 0.0527, 0.9595, 0.3901], ["O", 0.159, 0.5284, 0.1784], ["O", 0.0512, 0.092, 0.0766], ["O", 0.8407, 0.3151, 0.4287], ["O", 0.2814, 0.5819, 0.4184], ["Hf", 0.78, 0.9222, 0.5125], ["O", 0.1927, 0.062, 0.7689], ["O", 0.3453, 0.3416, 0.4375], ["Hf", 0.1068, 0.1827, 0.2063], ["O", 0.5315, 0.7472, 0.6963], ["O", 0.9114, 0.217, 0.654], ["O", 0.9518, 0.8937, 0.9714], ["O", 0.9603, 0.6633, 0.2231], ["O", 0.5941, 0.8386, 0.9108], ["O", 0.2066, 0.4882, 0.9433], ["O", 0.1593, 0.74, 0.0792], ["Hf", 0.2542, 0.4429, 0.2994], ["O", 0.7504, 0.4367, 0.8911], ["O", 0.9426, 0.0308, 0.7978], ["Hf", 0.0207, 0.3515, 0.6796], ["O", 0.5548, 0.986, 0.0934], ["O", 0.0652, 0.6702, 0.5264], ["O", 0.8202, 0.434, 0.2024], ["Nb", 0.2568, 0.8264, 0.2096], ["O", 0.1314, 0.2291, 0.5863], ["O", 0.9491, 0.9726, 0.551], ["Hf", 0.4213, 0.6215, 0.759], ["O", 0.3765, 0.9726, 0.6008]]}, "structure_after_r2scan": {"lattice_angstrom": [[11.633, 0.203, 0.329], [0.203, 11.575, 0.159], [0.329, 0.159, 11.081]], "sites_fractional": [["Hf", 0.3155, 0.9877, 0.421], ["O", 0.5546, 0.7629, 0.1633], ["O", 0.2887, 0.7201, 0.651], ["Nb", 0.6057, 0.8727, 0.7403], ["O", 0.4803, 0.2294, 0.1828], ["Nb", 0.6163, 0.3948, 0.8702], ["O", 0.6687, 0.3167, 0.026], ["O", 0.5309, 0.4463, 0.3301], ["O", 0.3502, 0.6479, 0.9041], ["O", 0.83, 0.7408, 0.5069], ["O", 0.7729, 0.0979, 0.4883], ["O", 0.5245, 0.0135, 0.7846], ["O", 0.4696, 0.3601, 0.9308], ["Hf", 0.8367, 0.356, 0.0465], ["O", 0.3338, 0.9232, 0.0906], ["Hf", 0.7109, 0.4422, 0.3609], ["O", 0.8936, 0.4696, 0.6726], ["Nb", 0.2216, 0.6005, 0.5607], ["O", 0.0566, 0.4756, 0.8186], ["O", 0.4192, 0.1225, 0.4367], ["Hf", 0.2588, 0.1391, 0.8505], ["O", 0.6861, 0.4276, 0.5373], ["O", 0.4026, 0.1409, 0.96], ["O", 0.3623, 0.1947, 0.701], ["O", 0.6051, 0.5729, 0.0605], ["Hf", 0.4973, 0.2714, 0.3605], ["O", 0.923, 0.8588, 0.3124], ["Hf", 0.6504, 0.1548, 0.1095], ["O", 0.9614, 0.4904, 0.0192], ["Hf", 0.4848, 0.0905, 0.6067], ["O", 0.0748, 0.4176, 0.368], ["O", 0.7689, 0.8669, 0.706], ["O", 0.693, 0.0547, 0.2581], ["Hf", 0.9032, 0.5576, 0.8498], ["Hf", 0.7412, 0.271, 0.5816], ["O", 0.9847, 0.1063, 0.3139], ["Hf", 0.023, 0.0838, 0.6309], ["Hf", 0.0969, 0.3667, 0.9615], ["O", 0.5675, 0.5318, 0.788], ["O", 0.3488, 0.6868, 0.1812], ["O", 0.4417, 0.9075, 0.3296], ["O", 0.1569, 0.973, 0.537], ["Hf", 0.9209, 0.8418, 0.8101], ["O", 0.6906, 0.8506, 0.3847], ["O", 0.3116, 0.9586, 0.8502], ["Hf", 0.5094, 0.5887, 0.2115], ["Hf", 0.9266, 0.6064, 0.5571], ["O", 0.2454, 0.286, 0.2183], ["O", 0.6638, 0.6135, 0.3056], ["O", 0.3368, 0.492, 0.6603], ["Hf", 0.8156, 0.1659, 0.3224], ["Hf", 0.9819, 0.4863, 0.235], ["O", 0.736, 0.0852, 0.9654], ["Hf", 0.9051, 0.091, 0.951], ["O", 0.2177, 0.8413, 0.3557], ["O", 0.8297, 0.1933, 0.1281], ["Hf", 0.2686, 0.5879, 0.0585], ["O", 0.3777, 0.4719, 0.1592], ["O", 0.0967, 0.9144, 0.1872], ["O", 0.2077, 0.218, 0.012], ["O", 0.9228, 0.6843, 0.7197], ["Hf", 0.2302, 0.8987, 0.7076], ["Hf", 0.3621, 0.2991, 0.0665], ["O", 0.869, 0.5494, 0.3932], ["O", 0.1712, 0.2921, 0.7954], ["O", 0.5757, 0.2232, 0.5326], ["O", 0.6645, 0.2897, 0.7559], ["O", 0.7708, 0.8036, 0.1551], ["Hf", 0.2719, 0.3273, 0.6156], ["Hf", 0.6791, 0.7256, 0.0313], ["O", 0.6111, 0.9607, 0.5841], ["O", 0.6649, 0.2725, 0.2971], ["O", 0.9476, 0.2709, 0.9019], ["O", 0.8352, 0.7088, 0.9309], ["O", 0.0216, 0.3218, 0.1409], ["Hf", 0.4538, 0.9774, 0.9638], ["O", 0.1384, 0.4545, 0.5961], ["Hf", 0.5937, 0.9073, 0.2488], ["Hf", 0.8018, 0.713, 0.326], ["O", 0.2006, 0.0654, 0.3105], ["Hf", 0.9707, 0.8169, 0.1322], ["O", 0.0855, 0.8293, 0.7714], ["Hf", 0.0599, 0.9497, 0.3733], ["O", 0.1483, 0.5279, 0.1839], ["O", 0.0389, 0.0918, 0.0532], ["O", 0.8352, 0.3069, 0.417], ["O", 0.2897, 0.5754, 0.4129], ["Hf", 0.7777, 0.9203, 0.5162], ["O", 0.147, 0.0576, 0.7517], ["O", 0.3365, 0.341, 0.4455], ["Hf", 0.1113, 0.1681, 0.184], ["O", 0.5197, 0.7538, 0.6974], ["O", 0.9065, 0.2246, 0.6496], ["O", 0.9281, 0.9058, 0.9806], ["O", 0.9397, 0.659, 0.2018], ["O", 0.5933, 0.837, 0.9163], ["O", 0.248, 0.4341, 0.9836], ["O", 0.1525, 0.7363, 0.0801], ["Hf", 0.2345, 0.4306, 0.3132], ["O", 0.7718, 0.4618, 0.9007], ["O", 0.926, 0.0222, 0.7782], ["Hf", 0.0198, 0.3458, 0.6964], ["O", 0.5539, 0.0072, 0.0982], ["O", 0.0809, 0.6684, 0.5181], ["O", 0.8163, 0.4364, 0.2013], ["Nb", 0.247, 0.8246, 0.1843], ["O", 0.1248, 0.2333, 0.5867], ["O", 0.9475, 0.9616, 0.5299], ["Hf", 0.4218, 0.6143, 0.7498], ["O", 0.3681, 0.9611, 0.5956]]}, "run_times": ["r²SCAN and HSE06 on the channel's crystal in our DFT code (4 atoms): 11 s on 16 vCPUs (Intel Xeon).", "melt, quench and vibrations of the glass with PET-MAD, 6 runs (110 atoms): 1,547 to 1,748 s each on 4 vCPUs (AMD EPYC).", "r²SCAN relaxation of the glass in our DFT code, 6 runs (110 atoms): 543 to 1,457 s each on 16 vCPUs (Intel Xeon).", "levels of the glass in our DFT code, once with HSE06 and twice with dielectric-dependent PBE0, 6 runs (110 atoms): 823 to 1,585 s each on 16 vCPUs (Intel Xeon).", "melt and quench of the insulator on the channel with PET-MAD, 10 runs (287 atoms): 1,143 to 1,571 s each on 16 vCPUs (AMD EPYC).", "r²SCAN relaxation of the stack in our DFT code, 10 runs (377 atoms): 505 to 2,061 s each on 16 vCPUs (Intel Xeon)."]}